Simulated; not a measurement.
{"material": "amorphous In₅₉Sn₃₁Zn₁₀ oxide", "nominal_atomic_percent": {"In": 22.65, "O": 61.61, "Sn": 11.9, "Zn": 3.84}, "how_its_cells_were_made": "The learned potential PET-MAD-S 1.6 cooled 6 melts of about 100 atoms (starting temperature 3500 to 3900 K) at 77 to 260 K/ps, with its pressure corrected to DFT's, to 45% of their starting temperature, and then to 300 K in a few ps. VASP, in r²SCAN+rVV10 without spin, then relaxed each glass's atoms and volume at 0 K. Springs kept the hot anions from pairing. So fast a quench leaves more disorder than a real glass has, and the composition may really crystallise or unmix.", "cell": "Number 2 of 6. One cell's values scatter about the glass's.", "atoms_in_the_cell": {"In": 24, "O": 64, "Sn": 12, "Zn": 4}, "structure": {"method": "A learned potential's quench, last relaxed in r²SCAN+rVV10 by our DFT code.", "cubic_cell_side_angstrom": 11.091, "positions_angstrom": {"In": [[1.94, 9.87, 2.74], [9.24, 6.37, 2.67], [10.91, 3.64, 7.06], [9.04, 8.71, 8.62], [5.31, 2.59, 10.43], [5.84, 4.5, 1.73], [0.63, 5.47, 4.57], [6.47, 7.54, 3.24], [4.03, 0.54, 7.6], [8.51, 3.16, 10.14], [10.43, 0.56, 8.38], [2.16, 5.86, 7.79], [8.19, 2.02, 2.15], [7.54, 7.8, 0.25], [10.84, 8.82, 5.74], [6.8, 5.76, 8.82], [2.69, 10.89, 10.42], [2.85, 3.39, 5.85], [4.06, 7.61, 0.17], [7.91, 10.46, 5.78], [11.0, 1.46, 4.47], [5.54, 10.56, 1.25], [1.94, 2.99, 9.88], [10.87, 1.28, 0.47]], "O": [[9.09, 6.62, 8.17], [3.57, 1.62, 9.56], [6.78, 6.37, 6.86], [9.0, 2.22, 4.2], [7.82, 5.98, 4.33], [1.71, 0.85, 3.51], [4.93, 0.68, 2.92], [8.2, 5.31, 10.3], [1.79, 5.01, 2.76], [0.71, 6.75, 9.17], [10.23, 4.61, 3.19], [4.97, 6.22, 3.86], [8.46, 8.31, 2.32], [1.33, 9.58, 4.76], [6.99, 2.18, 8.8], [6.02, 0.65, 10.79], [1.86, 3.64, 7.92], [10.78, 1.56, 6.66], [6.65, 9.2, 4.52], [4.3, 3.0, 1.15], [1.0, 4.61, 10.69], [2.45, 7.89, 1.61], [7.68, 9.49, 10.01], [8.5, 10.87, 7.75], [10.61, 6.16, 0.99], [6.38, 3.76, 5.78], [3.21, 7.42, 9.19], [7.25, 6.15, 1.68], [4.29, 5.84, 1.22], [10.14, 0.81, 2.3], [6.38, 0.7, 5.35], [5.91, 7.41, 9.75], [10.21, 7.07, 4.69], [7.04, 3.08, 0.57], [9.7, 10.47, 4.62], [3.69, 10.57, 5.84], [3.77, 2.98, 3.97], [5.8, 8.5, 1.44], [9.14, 4.51, 6.19], [4.51, 8.01, 6.68], [9.81, 3.1, 0.86], [0.91, 3.32, 5.08], [1.59, 7.98, 6.9], [3.87, 9.07, 3.69], [1.46, 2.5, 1.21], [9.58, 7.79, 10.51], [7.62, 11.05, 2.08], [11.08, 9.31, 2.08], [3.05, 0.05, 1.33], [5.36, 4.28, 9.12], [4.37, 9.54, 10.51], [5.72, 10.44, 8.1], [0.45, 5.58, 6.62], [4.37, 2.26, 6.67], [1.18, 9.37, 10.6], [10.89, 9.6, 8.0], [9.18, 1.02, 10.09], [6.8, 3.32, 3.18], [2.87, 10.06, 8.4], [0.89, 1.07, 9.83], [3.61, 5.21, 6.48], [10.1, 3.9, 9.0], [2.27, 6.94, 4.53], [8.8, 8.56, 6.44]], "Sn": [[9.32, 10.09, 2.65], [5.12, 10.51, 4.46], [8.71, 6.51, 6.16], [3.2, 6.44, 2.85], [10.17, 5.83, 9.86], [4.74, 8.72, 8.58], [7.25, 0.21, 9.3], [8.03, 3.89, 4.69], [2.94, 8.63, 5.53], [3.11, 1.88, 2.41], [1.42, 8.6, 8.8], [0.37, 4.31, 1.49]], "Zn": [[5.5, 2.39, 4.65], [5.84, 3.25, 7.52], [0.27, 8.02, 0.65], [5.17, 6.08, 5.85]]}}, "density": {"method": "The volume that VASP's r²SCAN+rVV10 gave after the learned potential's quench.", "known_error": "It was 4% from the measured density (root mean square) in 45 oxide glasses and dense films.", "g_per_cm3": 6.65}, "thermal_conductivity": {"method": "Calculated by the harmonic theory of Allen and Feldman, in r²SCAN+rVV10 without spin, by our plane-wave PAW DFT code. That relaxed the cell's atoms again at its volume, to 0.003 eV/Å, and found its force constants by perturbation theory, at 500 eV and Γ. They were interpolated to 4×4×4 wavevectors, with the long-ranged forces of the Born charges. A mode's diffusivity sums its couplings to the others by the heat flux, and we gave that sum's delta function a Gaussian's standard deviation of 0.98 meV, which is four spacings of the lower half of the modes. The modes have Bose–Einstein statistics, and the structure is frozen at every temperature. Anharmonicity, the long free paths of sound waves, any electrons' heat and a film's interfaces are left out.", "known_error": "It usually reads low, and it failed its check on films. For about 55 bulk oxide glasses at room temperature, it gave a median 0.8 of the measured value, and 0.65 to 1.1 for eight in ten. About a quarter of those were measured as diffusivities, which we multiplied by our own heat capacities. For 19 oxide and nitride films the median was 0.8 too, but that range was 0.5 to 1.6, and it predicted the changes between one laboratory's films no better than assuming none. In–Zn and In–Ga–Zn oxides read 0.45 to 0.75, and no oxide of Hf or Zr could be checked. Other temperatures are nearly unchecked, and the cold values can be much lower still, as Si₃N₄'s was at 100 K.", "cautions": ["Some of these results are doubtful; see the notes after them."], "at_300_k_w_per_m_k": 0.79, "along_x_y_and_z_at_300_k_w_per_m_k": [0.786, 0.779, 0.805], "by_temperature_w_per_m_k": {"100 K": 0.442, "150 K": 0.581, "200 K": 0.677, "250 K": 0.744, "300 K": 0.79, "400 K": 0.845, "500 K": 0.875, "600 K": 0.893}, "notes_on_the_results": {"cautions": ["In this cell, some interpolated modes away from Γ are imaginary, and are left out."]}}, "dielectric_response": {"method": "Perturbation theory in r²SCAN+rVV10 by our DFT code, on a shifted 2×2×2 mesh, with the ions' part from the harmonic modes at Γ. One soft mode can dominate that part in a cell.", "known_error": "These weren't themselves checked against measurements. In 356 oxide cells both constants were a median 2% above those of a method in VASP, whose static constant erred by about 25% against measured oxides. That one was 1.6 to 1.8 times too high for five of nine films with much La or Zr, and only 0.4 to 0.6 of the four highest measured constants, those of Nb₂O₅, SrTa₂O₆, LaLuO₃ and a bismuth borate.", "electronic_dielectric_constant": 4.45, "static_dielectric_constant": 17.1, "mean_born_charges_e": {"In": 3.28, "O": -2.12, "Sn": 3.98, "Zn": 2.28}}, "notes_on_the_results": {"remarks": ["2 of the 6 melts showed Bragg peaks at first, and ended amorphous only when cooled again, faster."]}, "run_times": ["r²SCAN+rVV10 relaxation, perturbation theory with a field and Allen–Feldman sums in our DFT code (104 atoms): 778 s on 16 vCPUs (AMD EPYC)."]}